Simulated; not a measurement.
{"formula": "Y2Pd4AlSi3", "space_group": "P-4m2", "property": "plasma frequency and Fermi velocity", "method": {"name": "r²SCAN", "program": "The DFT code and BoltzTraP2 26.3.1", "known_error": "In our tests on 28 metals, its plasma frequencies missed the measured ones by 13% in the median and were mostly too high, most of all in the magnets Fe and FeSn, at 1.7 and 2.6 times the measured."}, "notes": ["BoltzTraP2 interpolated the bands from 1904 irreducible k-points. The sums over the Fermi surface are at 300 K, without spin–orbit coupling. The plasma frequency is Drude's, unscreened. All electrons are taken to have one mean free path λ, which isn't calculated. Correlations that make electrons heavier are left out."], "values": {"plasma_frequency_eV": 4.83, "rms_fermi_velocity_1e5_m_per_s": 5.67, "resistivity_times_mean_free_path_1e-16_ohm_m2": 12.7, "lowest_plasma_frequency_eV": 3.75, "highest_plasma_frequency_eV": 5.29, "resistivity_times_mean_free_path_along_best_axis_1e-16_ohm_m2": 10.6, "resistivity_times_mean_free_path_along_worst_axis_1e-16_ohm_m2": 20.7}, "structure": {"cell": {"a": 4.126, "c": 10.177}, "sites": [["Y", "2g", 0, 0.5, 0.2477], ["Pd", "1a", 0, 0, 0], ["Pd", "1b", 0.5, 0.5, 0], ["Pd", "2g", 0, 0.5, 0.6351], ["Al", "1c", 0.5, 0.5, 0.5], ["Si", "1d", 0, 0, 0.5], ["Si", "2g", 0, 0.5, 0.8686]], "relaxed_in": "r²SCAN", "starting_structure": "a calculated one from the Alexandria database"}, "ground_state": {"method": "r²SCAN", "program": "dft", "energy_above_hull_meV_per_atom": 32, "magnetic_order": "none"}, "notes_on_the_results": {"notes": ["The plasma frequency is 5.29 eV in the ab plane and 3.75 along c, with a root mean square of 4.83. On their own k-mesh, these sums have 0.48 states per eV and atom at the Fermi level.", "The resistivity times λ is 10.6 × 10⁻¹⁶ Ω m² in the ab plane and 20.7 along c, with a harmonic mean of 12.7."]}, "run_times": {"this_property": ["r²SCAN single point with band energies (10 atoms, 256 k-points, bands at 56 k-points): 20 s on 4 vCPUs (AMD EPYC).", "r²SCAN single point with band energies, 9 runs (10 atoms, 256 k-points): from 12 s (bands at 126 k-points) to 29 s (bands at 952 k-points) on 16 vCPUs (AMD EPYC), summing to 3.0 min.", "BoltzTraP2, band interpolation and Boltzmann transport, 5 runs (10 atoms, 7 bands): from 5 s (126 irreducible k-points) to 42 s (1,904 irreducible k-points) on 4 vCPUs (AMD EPYC), summing to 73 s.", "Together these used 54 vCPU-minutes."]}}